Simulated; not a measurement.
{"formula": "NiPt6Sb", "space_group": "Fmmm", "property": "magnetocrystalline anisotropy and orbital moments", "method": {"name": "r²SCAN with spin–orbit coupling, in the projected form, by second variation, summed by tetrahedra", "program": "dft", "known_error": "On 20 ferromagnetic metals in our tests, given their measured structures and orders, it had the measured easy direction for 16 and the anisotropy constant within a factor of two for 10, but another order can reverse its sign. r²SCAN has no unique form for spins that can tilt. On 60 random magnets with small cells, in the DFT code but with smearing, older PAW data and coarser k-meshes, the spin–orbit part in its multicollinear form, which we trust less, differed from the projected form's by a median of 21%, and had the other sign for 6. In the projected form, second variation came within 10% of self-consistent runs for 56 of the 58 of those that had both."}, "notes": ["With so heavy an element, second variation can be a third off a self-consistent result.", "The anisotropy is for 0 K, and includes the dipolar energy. We haven't tested the orbital moments against measurements.", "An element's sites are numbered as they come in the structure.", "The remaining notes are on the crystal's structure and ground state.", "r²SCAN can give a metal moments that are too large, or that the real one lacks, and can choose the wrong order."], "caution": "The crystal's structure or ground state is in some doubt; see the notes after the results.", "structure": {"cell": {"a": 5.541, "b": 7.664, "c": 11.595}, "sites": [["Ni", "4a", 0, 0, 0], ["Pt", "8i", 0, 0, 0.2437], ["Pt", "16j", 0.25, 0.25, 0.122], ["Sb", "4b", 0, 0, 0.5]], "relaxed_in": "r²SCAN", "starting_structure": "a calculated one from the Alexandria database"}, "values": {"anisotropy_constant_MJ_per_m3": 0.78, "anisotropy_energy_meV_per_magnetic_atom": 0.6, "easy_axis": "a", "hard_axis": "c", "direction_is_clear_of_the_k_point_error": true, "spin_magnetisation_T": 0.12, "orbital_moments_μB": {"spins along a": {"Ni": 0.024, "Pt1": 0.02, "Pt2": 0.024}, "spins along b": {"Ni": 0.018, "Pt1": 0.021, "Pt2": 0.024}}}, "ground_state": {"method": "r²SCAN", "program": "dft", "energy_above_hull_meV_per_atom": 81, "magnetic_order": "ferromagnetic", "kind_of_order_is_decided_in_this_method": false}, "notes_on_the_results": {"notes": ["Spin–orbit coupling is added to the collinear state by second variation. In r²SCAN the spin moments within atomic spheres are Ni 0.81, Pt1 0.07, Pt2 0.10 μB.", "The easiest direction is a. Spins along b cost 0.60 meV per magnetic atom more, and along c, the hardest, 0.82. The barrier between the first two is K = 0.78 MJ/m³, to within about 0.10 from the k-points and how they are summed.", "In meV per magnetic atom, the energy along b less that along a is made of +0.71 from spin–orbit coupling in second variation with smearing, −0.11 from removing the smearing and +0.00 from the dipolar fields between the atoms (without a sample's shape). Half the change in each element's spin–orbit energy is Ni −0.24, Pt +0.15, Sb −0.05. That splits what two elements cause together equally between them, and would add up to the first part if second order were exact. Here the shares add up to −0.14, which is far from it, so they are at best a rough guide to which element causes the anisotropy.", "Orbital moments are means over a site's atoms, projected on orthogonalised (Löwdin) atomic orbitals, in second variation, and positive where parallel to the atom's spin.", "The anisotropy field 2|K|/M would be 16.2 T and the hardness 8.19, but no field, magnetic hardness or energy product is given as a value where μ₀M is under 0.2 T.", "The dipolar part is summed over the spin density of the run without spin–orbit coupling. It leaves out each atom's field on itself, taking an atom to be all the points that lie nearest to it.", "In its projected form, r²SCAN sees the spin density only along the direction that is being tested, so a tilt of the spins away from that direction has no exchange field.", "By the DFT code's own check, second variation's spin–orbit part may be off even in sign, through terms of higher order in the coupling or too coarse a k-mesh.", "The finest k-mesh has 9,720 points. The directions' energies are summed on it by tetrahedra, which have no smearing but converge more slowly with the k-mesh. The density, the spin and orbital moments and the elements' shares have a Gaussian smearing of 0.1 eV. The PAW data and the cutoff, of 627 eV, are the defaults of the DFT code.", "The remaining notes are on the crystal's structure and ground state.", "The magnetic order is undecided, since the lowest states are too close to rank with confidence.", "A non-collinear magnetic order, of which none was calculated, is likely to be lower."]}, "run_times": {"this_property": ["r²SCAN single point (8 atoms, 360 k-points, spin-polarised): 31 s on 4 vCPUs (Intel Xeon).", "NumPy and SciPy, dipolar sum over the spin density: 3 s on 4 vCPUs (Intel Xeon).", "r²SCAN single point with force-theorem magnetic anisotropy, continued from the converged state, 2 runs (8 atoms, 360 k-points, spin-polarised): 7.1 min (2,880-point k-mesh for the non-self-consistent bands) and 20 min (9,720-point k-mesh for the non-self-consistent bands) on 4 vCPUs (Intel Xeon).", "Together these used 1.8 vCPU-hours."]}}